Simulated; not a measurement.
{"formula": "GeTa2O6", "space_group": "Cc", "property": "point defect", "of": {"defect": "O vacancy", "site": ["O", "4a", 0.4235, 0.4244, 0.0804]}, "method": {"name": "r²SCAN supercell at one k-point, searched from several starting structures in PBEsol, corrected for its size, and set against HSE06's band edges", "program": "VASP 6.6.1, with our DFT code for the band edges and the permittivity, and pydefect 0.10.1 for the correction", "known_error": "Seven anion vacancies' levels were 0.6 eV from measured ones on average; formation energies were 0.5 eV off for Schottky and Frenkel pairs, nearly all in halides, and a like calculation of neutral oxygen vacancies was 0.8 eV off."}, "notes": ["The remaining notes are on the crystal's structure and ground state.", "The gap in r²SCAN is typically 20 to 30% too narrow, by our tests."], "caution": "Some of these results are doubtful; see the notes after them.", "structure": {"cell": {"a": 16.9, "b": 4.856, "c": 5.547, "beta": 90.03}, "sites": [["Ge", "4a", 0, 0.1912, 0], ["Ta", "4a", 0.1637, 0.2474, 0.3718], ["Ta", "4a", 0.3268, 0.2544, 0.0341], ["O", "4a", 0.0618, 0.0775, 0.2991], ["O", "4a", 0.1348, 0.4578, 0.6354], ["O", "4a", 0.2103, 0.0627, 0.0495], ["O", "4a", 0.2738, 0.436, 0.3448], ["O", "4a", 0.3502, 0.044, 0.7607], ["O", "4a", 0.4235, 0.4244, 0.0804]], "relaxed_in": "r²SCAN", "starting_structure": "a guess, made by putting other elements into another crystal's structure, and relaxing or resizing it with learned potentials"}, "values": {"host_band_gap_eV": 3.3, "stable_charges": [2, 1, 0], "transition_levels": [{"charges": "+2/+1", "above_valence_band_eV": 2.1, "below_conduction_band_eV": 1.2}, {"charges": "+1/0", "above_valence_band_eV": 2.23, "below_conduction_band_eV": 1.06}], "formation_energy_with_fermi_level_at_valence_band_top_eV": {"+2": -1.42, "+1": 0.68, "0": 2.91}, "formation_energy_with_fermi_level_in_mid_gap_eV": 1.88, "growth_for_these_energies": {"favours_the_defect": "most", "chemical_potentials_from_elements_at_0_K_eV": {"O": -2.73}, "in_equilibrium_with": ["the phases into which the crystal would decompose, in its place", "elemental Ge", "solid GeO₂ from the Materials Project"]}, "unpaired_electrons": {"+2": 0, "+1": 1, "0": 0}, "capture_of_a_carrier": {"charge_before": 1, "captures": "hole", "zero_phonon_line_eV": 2.1, "relaxation_energy_eV": 1.37, "mean_phonon_energy_meV": 39, "huang_rhys_factor": null, "classical_barrier_to_nonradiative_capture_eV": 0.1, "emission_peak_if_radiative_eV": 0.73, "emission_width_at_300_K_eV": 0.68}}, "ground_state": {"method": "r²SCAN", "program": "our DFT code", "energy_above_hull_meV_per_atom": 18, "magnetic_order": "none"}, "notes_on_the_results": {"notes": ["Charges from +2 to −2 were calculated, in a supercell of 72 atoms whose images lie 10.4 Å apart. There, at one mean-value k-point, away from Γ, VASP relaxed 14 defect structures with PBEsol, and then, with r²SCAN, the best at each charge that the defect held. A relaxation stops, often at its first step in the second functional, once it is predicted to gain under 4 meV more in the first or 8 meV in the second, and that gain is counted. One that runs out of steps may have up to 50 meV left. The size correction (after Kumagai and Oba) uses a static permittivity of 20 to 45 by axis. Of three sites it is on the one that is lowest at a charge of +2, by 0.41 and 0.82 eV in PBEsol. Its other charges were started only there, and on another site its levels may differ. Of the six sites that O has, only three were calculated.", "Aligned by the mean electrostatic potential, HSE06's valence-band top lies 0.33 eV below r²SCAN's, and its conduction-band bottom 0.34 eV above r²SCAN's, whose gap is 2.63 eV with the supercell's settings. These values leave out spin–orbit coupling, which narrows the ground state's gap by 0.05 eV. Unless it is said below, a deep level stays put while those edges move, so its depth changes by that edge's shift.", "At a charge of +2, its nearest Ta (at first 1.85 Å away) moves about 0.45 Å outwards, and its nearest Ge (at first 1.88 Å away) moves about 0.5 Å outwards. At a charge of +1, with one unpaired electron and 70% of the atoms' spin on one Ge and one Ta, its nearest Ta (at first 1.85 Å away) moves about 0.25 Å outwards, and its nearest Ge (at first 1.88 Å away) moves about 0.5 Å inwards. At a charge of 0, its nearest Ta (at first 1.85 Å away) moves by under 0.05 Å on average, and its nearest Ge (at first 1.88 Å away) moves about 0.45 Å inwards.", "These energies put the crystal 18 meV per atom above its competing phases of other formulas, which is within the functional's error, so it is taken as level with them, which narrows the chemical potentials' range or fixes them.", "At a charge of +1 the defect can capture a hole from the valence-band top, which frees 2.10 eV. The atoms then move, by 10.1 amu^½ Å in mass-weighted distance, and give 1.37 eV to phonons, so the emission peaks at 0.73 eV. Of that relaxation, 0.35 eV is the correction for the cell's size, mostly for the ions' polarisation beyond it. The motion and its forces are only those within the cell. By the forces that set off that motion, the phonons' mean energy is 39 meV, and so the Huang–Rhys factor is 35. That makes the band 0.55 eV wide at half its height in the cold, and 0.68 eV at 300 K. The two states' parabolas cross 0.10 eV up, which is the classical barrier to capture without light. Any error in HSE06's gap passes into these energies. Stiff modes rule the phonons' mean energy, and far softer ones the atoms' motion, so that Huang–Rhys factor can't be trusted. The hole is taken from its band's edge, though by this method it first traps itself in this crystal, by 0.78 eV, which would lower the zero-phonon line by as much. In our tests in GaN, this method's emission peaks were 0.15 to 0.9 eV too low.", "O₂ is taken as no richer than at 1000 K and 1 bar, and all else is at 0 K. With the Fermi level less than 0.71 eV above the valence-band top its energy is below zero, so it would form until it had pushed the Fermi level back.", "The charge +1 is stable by only 0.07 eV, which is within this method's error, so it may not be stable at all. In such a compound of Ta, HSE06's gap may be too wide as well as too narrow, and the levels' depths err with it. The edges' error also passes into the formation energies of charged states, and of those with a shallow or localised carrier."]}, "run_times": {"this_property": ["Our DFT code, r²SCAN single point (18 atoms, 36 k-points): 17 s on 4 vCPUs (Intel Xeon).", "Our DFT code, HSE06 single point with band energies (18 atoms, 36 k-points, bands at 3 k-points): 93 s on 16 vCPUs (Intel Xeon).", "Our DFT code, r²SCAN single point with band energies (18 atoms, 100 k-points, bands at 4 k-points): 64 s on 4 vCPUs (Intel Xeon).", "Our DFT code, r²SCAN DFPT Γ-point phonons, permittivity and Born charges with their ground state (18 atoms, 72 k-points, further k-points of its own for the field's response): 71 s on 16 vCPUs (AMD EPYC).", "pydefect, finite-size charge corrections, 15 runs: 1 to 3 s each on 4 vCPUs (AMD EPYC), summing to 33 s.", "Its runs, timed or not, include those on the perfect crystal, and any on an element, but not those behind its hull of competing phases."]}}